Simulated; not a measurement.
{"formula": "Ca8In2Si", "space_group": "Immm", "property": "Bader charges", "method": {"name": "r²SCAN, with Bader's analysis of the density", "program": "our DFT code", "known_error": "In our tests on over 100 crystals, our DFT code's and VASP's mean charges of an element differed by 0.01 e in the median, and by about 0.3 e at most, in perchlorates, where our DFT code's match a calculation with all the electrons."}, "notes": ["Sites are numbered by element in the order of the structure's list, and are given only where an element's atoms differ by 0.05 e or more.", "A Bader charge is not an oxidation state: in a salt it's usually smaller, and in an alloy it also counts how the atoms share the space.", "Our own script averages the atoms' charges, and gives any maximum of the density on a bond between two like atoms of a non-metal or metalloid to those atoms."], "caution": "Some of these results are doubtful; see the notes after them.", "structure": {"cell": {"a": 5.491, "b": 7.391, "c": 17.096}, "sites": [["Ca", "4g", 0, 0.2481, 0], ["Ca", "4i", 0, 0, 0.1981], ["Ca", "8l", 0, 0.2383, 0.3675], ["In", "4j", 0.5, 0, 0.3193], ["Si", "2b", 0, 0.5, 0.5]], "relaxed_in": "r²SCAN", "starting_structure": "a calculated one from the Alexandria database"}, "values": {"mean_charges_e": null}, "ground_state": {"method": "r²SCAN", "program": "our DFT code", "energy_above_hull_meV_per_atom": 78, "magnetic_order": "ferromagnetic", "kind_of_order_is_decided_in_this_method": false}, "notes_on_the_results": {"notes": ["A run for this analysis departs from the ground state's: a moment differs by 0.87 μB. So one of the two isn't converged, or they are in different states. For that reason its figures, which follow, don't count as the crystal's values.", "Bader charges, in e, as each element's mean: Ca +1.18, In −3.16 and Si −3.12.", "Where an element's atoms differ, their charges by site are: Ca1 +1.21, Ca2 +1.10 and Ca3 +1.20.", "The atoms' regions have mean volumes, in Å³, of: Ca 18.8, In 68.4 and Si 59.9.", "The remaining notes are on the crystal's structure and ground state.", "The magnetic order is undecided, since a rougher run with opposed spins, which are slight within the atomic spheres, ended near or below parallel spins and wasn't followed up. DFT often gives a metal weak moments that the real one lacks, so this one's may not be real."]}, "run_times": {"this_property": ["Our DFT code, r²SCAN single point with Bader charges (11 atoms, 243 k-points, spin-polarised): 42 s on 16 vCPUs (AMD EPYC)."]}}